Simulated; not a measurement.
{"material": "amorphous Ge₄₀Te₆₀", "nominal_atomic_percent": {"Ge": 40.0, "Te": 60.0}, "how_its_cells_were_made": "A learned potential (a NEP) cooled 6 melts of about 100 atoms (starting temperature 1200 K) at 0.7 to 2.1 K/ps, under 0.3 GPa, and another, PET-MAD, annealed them. VASP, in r²SCAN+rVV10 without spin, then relaxed each glass's atoms and volume at 0 K. The melts were cooled under a load, which was chosen to bring six trial glasses near their measured densities. So fast a quench leaves more disorder than a real glass has, and the composition may really crystallise or unmix.", "cell": "Number 5 of 6. One cell's values scatter about the glass's.", "atoms_in_the_cell": {"Ge": 40, "Te": 60}, "structure": {"method": "A learned potential's quench, last relaxed in r²SCAN+rVV10 by our DFT code.", "cubic_cell_side_angstrom": 14.804, "positions_angstrom": {"Ge": [[1.41, 4.96, 3.75], [0.93, 12.55, 2.1], [3.77, 11.65, 8.94], [0.87, 4.77, 14.75], [7.5, 10.62, 14.14], [2.38, 1.07, 3.78], [1.05, 1.25, 14.53], [9.46, 9.71, 10.73], [2.16, 12.86, 5.49], [12.27, 7.48, 11.7], [4.37, 8.92, 1.51], [8.48, 12.2, 3.34], [8.91, 3.34, 2.67], [12.97, 12.79, 13.5], [5.32, 1.71, 0.91], [4.83, 12.81, 3.12], [2.87, 5.0, 7.7], [13.77, 10.5, 14.23], [0.1, 5.42, 10.5], [3.94, 1.35, 12.18], [13.78, 13.21, 11.08], [4.26, 0.99, 9.58], [3.13, 8.28, 9.07], [11.31, 3.65, 10.5], [0.17, 1.76, 10.93], [6.41, 5.82, 7.51], [2.14, 8.78, 0.38], [0.15, 8.15, 1.86], [12.79, 10.32, 9.2], [7.5, 1.71, 3.87], [7.6, 8.16, 14.01], [10.8, 0.93, 5.5], [5.67, 5.46, 3.59], [11.34, 12.71, 6.69], [7.97, 9.46, 5.58], [8.92, 7.43, 3.07], [7.43, 3.01, 9.52], [7.52, 1.5, 12.38], [14.14, 8.14, 13.21], [6.3, 8.96, 9.93]], "Te": [[8.04, 7.43, 11.52], [2.14, 3.6, 10.37], [6.58, 8.54, 3.57], [5.36, 7.07, 14.64], [9.23, 5.22, 4.47], [5.1, 2.73, 3.85], [8.29, 1.1, 6.25], [10.93, 13.36, 4.13], [0.21, 14.24, 4.51], [11.28, 12.18, 10.24], [11.92, 7.86, 9.15], [12.13, 0.21, 7.64], [7.19, 11.94, 5.98], [14.76, 10.62, 10.85], [9.63, 2.37, 13.68], [3.14, 14.33, 1.54], [13.33, 3.88, 8.89], [10.41, 13.44, 13.9], [13.48, 6.47, 0.45], [10.33, 9.23, 4.42], [5.38, 2.73, 7.89], [1.55, 11.22, 14.35], [13.91, 14.29, 0.66], [9.68, 11.38, 0.75], [9.15, 12.11, 8.03], [4.42, 6.52, 5.85], [4.16, 9.73, 7.15], [9.53, 4.28, 8.64], [7.43, 3.83, 0.6], [1.45, 12.75, 8.12], [6.26, 3.72, 11.77], [10.97, 9.4, 12.94], [0.94, 7.05, 8.31], [13.36, 10.21, 2.05], [11.4, 1.29, 11.67], [3.56, 3.21, 14.09], [1.81, 7.35, 12.94], [11.09, 2.12, 1.89], [9.76, 7.49, 0.58], [1.77, 14.59, 12.3], [2.72, 10.85, 3.91], [7.32, 14.46, 2.26], [1.84, 0.85, 8.53], [0.18, 3.25, 2.21], [12.43, 2.55, 4.26], [11.08, 5.3, 12.54], [3.56, 10.0, 11.04], [13.17, 10.84, 6.66], [1.49, 3.5, 5.91], [4.21, 14.47, 5.44], [8.23, 0.58, 10.03], [7.59, 11.46, 11.71], [14.11, 3.06, 13.33], [5.22, 11.29, 0.35], [4.91, 6.49, 9.78], [8.16, 7.92, 7.67], [5.8, 14.64, 13.4], [0.17, 7.2, 4.28], [5.56, 13.52, 9.36], [3.38, 5.73, 2.17]]}}, "density": {"method": "The volume that VASP's r²SCAN+rVV10 gave after the learned potential's quench.", "known_error": "It was about 4% under the measured density in 32 chalcogenide glasses and films.", "g_per_cm3": 5.41}, "thermal_conductivity": {"method": "Calculated by the harmonic theory of Allen and Feldman, in r²SCAN+rVV10 without spin, by our plane-wave PAW DFT code. That relaxed the cell's atoms again at its volume, to 0.003 eV/Å, and found its force constants by perturbation theory, at 300 eV and Γ. They were interpolated to 4×4×4 wavevectors. The long-ranged forces of the Born charges are left out in this cell, where the filled and empty levels at that k-point, which may be a defect's, lie within 0.5 eV, and the levels there are smeared by 0.05 eV. A mode's diffusivity sums its couplings to the others by the heat flux, and we gave that sum's delta function a Gaussian's standard deviation of 0.3 meV, which is four spacings of the lower half of the modes. The modes have Bose–Einstein statistics, and the structure is frozen at every temperature. Anharmonicity, the long free paths of sound waves, any electrons' heat and a film's interfaces are left out.", "known_error": "It usually reads low, and it failed its check on changes. For about 35 chalcogenide glasses and films at room temperature, it gave a median of about 0.75 of the measured value, and 0.6 to 1.15 for eight in ten. Most bulk selenides read about 0.7, as did Ge₂Sb₂Te₅, the best-measured film, while one laboratory's films and two Te-rich glasses mostly read high. It followed the changes among bulk Ge–Ga–Se glasses, but among like tellurides it did worse than assuming none. Other temperatures are unchecked, and many such glasses soften or crystallise below 600 K.", "at_300_k_w_per_m_k": 0.137, "along_x_y_and_z_at_300_k_w_per_m_k": [0.138, 0.144, 0.13], "by_temperature_w_per_m_k": {"100 K": 0.129, "150 K": 0.134, "200 K": 0.136, "250 K": 0.137, "300 K": 0.137, "400 K": 0.138, "500 K": 0.138, "600 K": 0.138}}, "notes_on_the_results": {"remarks": ["5 of the 6 melts showed Bragg peaks at first, and ended amorphous only when cooled again, faster."]}, "run_times": ["r²SCAN+rVV10 relaxation, perturbation theory and Allen–Feldman sums in our DFT code (100 atoms): 2,527 s on 16 vCPUs (AMD EPYC)."]}